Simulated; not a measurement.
{"formula": "Zn3Fe2(SeO3)6", "space_group": "P2_1/c", "property": "effective masses", "method": {"name": "r²SCAN+U without spin–orbit coupling or phonons, as the bare bands' conductivity masses, averaged over each edge's carriers at 300 K", "program": "The DFT code and BoltzTraP2 26.3.1"}, "notes": ["A carrier's mass is the harmonic mean over directions.", "The distance to the next band is the least at one k-point, among the states within 0.1 eV of the edge.", "The moments are held in their order, which a real crystal may have lost at 300 K. Another order, even of nearly the same energy, can halve or double a heavy mass.", "Values are capped at 50 mₑ. A heavier mass is only rough, and the interpolation's noise can make it far too light.", "These masses can depend strongly on the U, and with the same U two codes differed by a quarter in one of our tests. Real carriers in such a crystal may hop as small polarons, which are left out.", "Coordinates of k are in the reciprocal axes of the conventional cell.", "The remaining notes are on the crystal's structure and ground state.", "In our tests on oxides, the gap in r²SCAN with a U missed measured ones by 0.5 eV on average, and was about as often too wide as too narrow.", "r²SCAN+U can choose the wrong magnetic order, or give one to a crystal that really has none."], "caution": "Some of these results are doubtful; see the notes after them.", "structure": {"cell": {"a": 12.532, "b": 8.355, "c": 7.694, "beta": 96.36}, "sites": [["Zn", "2a", 0, 0, 0], ["Zn", "4e", 0.1216, 0.1011, 0.3826], ["Fe", "4e", 0.3282, 0.504, 0.1387], ["Se", "4e", 0.1048, 0.6805, 0.1827], ["Se", "4e", 0.2784, 0.0985, 0.0569], ["Se", "4e", 0.4543, 0.6986, 0.8631], ["O", "4e", 0.0007, 0.7396, 0.5449], ["O", "4e", 0.0257, 0.5274, 0.2409], ["O", "4e", 0.1634, 0.0422, 0.1414], ["O", "4e", 0.1759, 0.5885, 0.0318], ["O", "4e", 0.2516, 0.0191, 0.8556], ["O", "4e", 0.2509, 0.2006, 0.5138], ["O", "4e", 0.3669, 0.7308, 0.1951], ["O", "4e", 0.3864, 0.5307, 0.9131], ["O", "4e", 0.4507, 0.1135, 0.7532]], "relaxed_in": "r²SCAN+U (U = 2.5 eV on Fe)", "starting_structure": "a measured one from the Crystallography Open Database"}, "values": {"electron_mass_mₑ": "over 50", "electron_masses_by_direction_mₑ": {"along c": "over 50", "along b": "over 50", "normal to the bc plane": "over 50"}, "electron_density_of_states_mass_mₑ": 24, "effective_density_of_conduction_states_at_300_K_per_cm3": 3e+21, "conduction_bottom_at": "zone-boundary point k = (0, 0.5, 0.5)", "distance_to_the_next_conduction_band_of_its_spin_eV": 0.0, "hole_mass_mₑ": 5.1, "hole_masses_by_direction_mₑ": {"at 18° from the normal to the ab plane": 2.9, "at 18° from a": 7.2, "along b": 9.1}, "hole_density_of_states_mass_mₑ": 5.0, "effective_density_of_valence_states_at_300_K_per_cm3": 2.8e+20, "valence_top_at": "Γ", "distance_to_the_next_valence_band_of_its_spin_eV": 0.01}, "ground_state": {"method": "r²SCAN+U", "program": "dft", "energy_above_hull_meV_per_atom": 0, "magnetic_order": "antiferromagnetic"}, "notes_on_the_results": {"notes": ["Electrons, whose edge lies at the zone-boundary point k = (0, 0.5, 0.5): 75 mₑ along c, 120 along b and 710 normal to the bc plane, with a harmonic mean of 130. Their density-of-states mass, with all bands and valleys, is 24.2 mₑ. At the edge's own wavevector, the next band of its spin lies 0.01 eV higher. Among the states within 0.1 eV of the edge, that vertical distance falls to zero.", "HSE06 puts the conduction bottom at zone-boundary point k = (0.5, 0, −0.5), so the electrons' masses may differ from these."], "on_the_method": {"known_error": "We have no test on magnets or on bands as narrow as its electrons' and holes', whose masses depend strongly on the functional and the U, and whose real carriers often hop as small polarons."}}, "run_times": {"this_property": ["r²SCAN+U single point with band energies, 9 runs (58 atoms, 60 k-points, spin-polarised): from 92 s (bands at 1 k-point) to 5.9 min (bands at 160 k-points) on 16 vCPUs (AMD EPYC), summing to 36 min.", "BoltzTraP2, band interpolation and Boltzmann transport (58 atoms, 30 bands, 367 irreducible k-points): 7 s on 4 vCPUs (Intel Xeon).", "Together these used 9.6 vCPU-hours."]}}